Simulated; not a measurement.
{"formula": "Na3Ca2MoO6", "space_group": "C2/m", "property": "a calculation that gave no result", "of": {"calculation": "magnetocrystalline anisotropy", "settings": {"functional": "r2SCAN", "self-consistent": false}}, "method": {"name": "magnetocrystalline anisotropy, for the crystal as relaxed in r²SCAN+U (U = 2.7 eV on Mo)", "program": "dft"}, "notes": ["The remaining notes are on the crystal's structure and ground state.", "The gap in r²SCAN+U may be too narrow, but a U on Mo or W can also open a gap in a crystal that is really a metal.", "r²SCAN+U can choose the wrong magnetic order, or give one to a crystal that really has none.", "A U can give moments to a compound with one d electron that really has none, as it does the metal SrVO₃, and VO₂, whose ions really pair."], "structure": {"cell": {"a": 5.689, "b": 9.881, "c": 5.72, "beta": 109.45}, "sites": [["Na", "2a", 0, 0, 0], ["Na", "4g", 0, 0.3333, 0], ["Ca", "4h", 0, 0.1698, 0.5], ["Mo", "2d", 0, 0.5, 0.5], ["O", "4i", 0.2864, 0, 0.7], ["O", "8j", 0.2216, 0.3519, 0.7167]], "relaxed_in": "r²SCAN+U (U = 2.7 eV on Mo)", "starting_structure": "a calculated one from the Alexandria database"}, "ground_state": {"method": "r²SCAN+U", "program": "dft", "energy_above_hull_meV_per_atom": 2, "magnetic_order": "antiferromagnetic"}, "notes_on_the_results": {"notes": ["The anisotropy is not settled, since second variation couldn't be solved, and self-consistent runs alone aren't made for an order of so low a symmetry. The finest k-mesh has 54 points, with a smearing of 0.05 eV."]}, "run_times": {"this_calculation": ["r²SCAN single point with force-theorem magnetic anisotropy, stopped by an error (24 atoms, 32 k-points, spin-polarised): 53 s on 16 vCPUs (Intel Xeon).", "r²SCAN single point (24 atoms, 32 k-points, spin-polarised): 93 s on 4 vCPUs (Intel Xeon).", "r²SCAN single point (24 atoms, 54 k-points, spin-polarised): 36 s on 16 vCPUs (Intel Xeon).", "pymatgen, Ewald sums of magnetic dipoles: 2 s on 4 vCPUs (Intel Xeon).", "Together these used 30 vCPU-minutes."]}}